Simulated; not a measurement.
{"formula": "LaNbO4", "space_group": "I4_1/a", "property": "shifts of the vibrations at Γ with pressure", "method": {"name": "harmonic modes at Γ, from force constants by perturbation theory in r²SCAN, in cells with 2% less and more volume, with the shape and atoms relaxed", "program": "The DFT code, with our own scripts for the modes and their slopes", "known_error": "In our tests on 14 insulators without moments, half of 62 measured slopes, all under 10 cm⁻¹ per GPa, were met within 0.4, and nine in ten within 1.1."}, "notes": ["A Grüneisen parameter is −d ln ν/d ln V, and a slope is that times the frequency over the bulk modulus, both at zero pressure and 0 K.", "In our tests, two codes' Grüneisen parameters differed by up to 0.15 for lines above 170 cm⁻¹, and mostly by up to 0.4 for those from 90 to 150, and none under 90 was compared. For a line near 90 cm⁻¹ that pressure softens fast, they were −5.9 and −4.4.", "Polar modes are taken at their transverse frequencies.", "The remaining notes are on the crystal's structure and ground state.", "In a wide-gap oxide of Ti, V, Nb, Ta, Mo or W, the gap in r²SCAN is typically 0 to 15% below the measured edge of absorption, by our tests."], "values": {"highest_mode_slope_cm-1_per_GPa": 2.1, "highest_mode_gruneisen_parameter": 0.31, "least_gruneisen_parameter_of_modes_from_50_cm-1": -2.2, "modes": [{"frequency_cm-1": 88, "symmetry": "Bg", "allowed_in": "Raman", "gruneisen_parameter": -1.8, "slope_cm-1_per_GPa": -1.4, "kinetic_energy_and_motion": "Nb 65%, O 24%; shifts NbO₄ groups"}, {"frequency_cm-1": 122, "symmetry": "Eg", "allowed_in": "Raman", "gruneisen_parameter": 1.4, "slope_cm-1_per_GPa": 1.4, "kinetic_energy_and_motion": "La 80%"}, {"frequency_cm-1": 130, "symmetry": "Eu", "allowed_in": "infrared", "gruneisen_parameter": -2.2, "slope_cm-1_per_GPa": -2.4, "kinetic_energy_and_motion": "O 90%"}, {"frequency_cm-1": 150, "symmetry": "Au", "allowed_in": "infrared", "gruneisen_parameter": 1.8, "slope_cm-1_per_GPa": 2.3, "kinetic_energy_and_motion": "Nb 46%, La 43%"}, {"frequency_cm-1": 164, "symmetry": "Eg", "allowed_in": "Raman", "gruneisen_parameter": 2.1, "slope_cm-1_per_GPa": 3.0, "kinetic_energy_and_motion": "Nb 50%, O 32%, La 18%; shifts NbO₄ groups"}, {"frequency_cm-1": 170, "symmetry": "Bg", "allowed_in": "Raman", "gruneisen_parameter": 2.38, "slope_cm-1_per_GPa": 3.5, "kinetic_energy_and_motion": "La 88%"}, {"frequency_cm-1": 181, "symmetry": "Eu", "allowed_in": "infrared", "gruneisen_parameter": 2.18, "slope_cm-1_per_GPa": 3.4, "kinetic_energy_and_motion": "La 46%, Nb 33%, O 21%"}, {"frequency_cm-1": 204, "symmetry": "Au", "allowed_in": "infrared", "gruneisen_parameter": -0.64, "slope_cm-1_per_GPa": -1.1, "kinetic_energy_and_motion": "O 89%; bends NbO₄ groups"}, {"frequency_cm-1": 217, "symmetry": "Ag", "allowed_in": "Raman", "gruneisen_parameter": 1.58, "slope_cm-1_per_GPa": 2.9, "kinetic_energy_and_motion": "O 100%; turns NbO₄ groups"}, {"frequency_cm-1": 253, "symmetry": "Bu", "allowed_in": "neither Raman nor infrared", "gruneisen_parameter": -0.2, "slope_cm-1_per_GPa": -0.4, "kinetic_energy_and_motion": "O 100%; turns NbO₄ groups"}, {"frequency_cm-1": 293, "symmetry": "Eg", "allowed_in": "Raman", "gruneisen_parameter": 1.93, "slope_cm-1_per_GPa": 4.8, "kinetic_energy_and_motion": "O 85%; turns NbO₄ groups"}, {"frequency_cm-1": 305, "symmetry": "Ag", "allowed_in": "Raman", "gruneisen_parameter": 1.08, "slope_cm-1_per_GPa": 2.8, "kinetic_energy_and_motion": "O 100%; bends NbO₄ groups"}, {"frequency_cm-1": 314, "symmetry": "Eu", "allowed_in": "infrared", "gruneisen_parameter": 1.56, "slope_cm-1_per_GPa": 4.2, "kinetic_energy_and_motion": "O 91%; stretches La–O"}, {"frequency_cm-1": 324, "symmetry": "Bg", "allowed_in": "Raman", "gruneisen_parameter": 1.26, "slope_cm-1_per_GPa": 3.5, "kinetic_energy_and_motion": "O 93%; bends NbO₄ groups"}, {"frequency_cm-1": 385, "symmetry": "Eg", "allowed_in": "Raman", "gruneisen_parameter": 1.21, "slope_cm-1_per_GPa": 4.0, "kinetic_energy_and_motion": "O 96%; bends NbO₄ groups"}, {"frequency_cm-1": 388, "symmetry": "Bg", "allowed_in": "Raman", "gruneisen_parameter": 1.14, "slope_cm-1_per_GPa": 3.8, "kinetic_energy_and_motion": "O 98%; bends NbO₄ groups"}, {"frequency_cm-1": 417, "symmetry": "Au", "allowed_in": "infrared", "gruneisen_parameter": 1.04, "slope_cm-1_per_GPa": 3.7, "kinetic_energy_and_motion": "O 95%; bends NbO₄ groups"}, {"frequency_cm-1": 479, "symmetry": "Bu", "allowed_in": "neither Raman nor infrared", "gruneisen_parameter": 1.39, "slope_cm-1_per_GPa": 5.7, "kinetic_energy_and_motion": "O 100%; bends NbO₄ groups"}, {"frequency_cm-1": 639, "symmetry": "Au", "allowed_in": "infrared", "gruneisen_parameter": 0.47, "slope_cm-1_per_GPa": 2.6, "kinetic_energy_and_motion": "O 84%, Nb 16%; stretches Nb–O antisymmetrically"}, {"frequency_cm-1": 646, "symmetry": "Eu", "allowed_in": "infrared", "gruneisen_parameter": 0.49, "slope_cm-1_per_GPa": 2.7, "kinetic_energy_and_motion": "O 76%, Nb 23%; stretches Nb–O antisymmetrically"}, {"frequency_cm-1": 662, "symmetry": "Eg", "allowed_in": "Raman", "gruneisen_parameter": 0.58, "slope_cm-1_per_GPa": 3.2, "kinetic_energy_and_motion": "O 80%, Nb 19%; stretches Nb–O antisymmetrically"}, {"frequency_cm-1": 696, "symmetry": "Bg", "allowed_in": "Raman", "gruneisen_parameter": 0.36, "slope_cm-1_per_GPa": 2.2, "kinetic_energy_and_motion": "O 77%, Nb 23%; stretches Nb–O antisymmetrically"}, {"frequency_cm-1": 802, "symmetry": "Bu", "allowed_in": "neither Raman nor infrared", "gruneisen_parameter": 0.39, "slope_cm-1_per_GPa": 2.7, "kinetic_energy_and_motion": "O 100%; stretches Nb–O symmetrically"}, {"frequency_cm-1": 807, "symmetry": "Ag", "allowed_in": "Raman", "gruneisen_parameter": 0.31, "slope_cm-1_per_GPa": 2.1, "kinetic_energy_and_motion": "O 100%; stretches Nb–O symmetrically"}], "bulk_modulus_GPa": 117, "percent_change_of_axes_for_1_percent_of_volume": {"a": 0.26, "c": 0.47}}, "measured": ["Measured on LaNbO4 (C2/c): bulk modulus 111 GPa (high-pressure study to 3.3 GPa).", "Measured on LaNbO4 (C2/c): bulk modulus 111 GPa."], "structure": {"origin_choice": 2, "cell": {"a": 5.406, "c": 11.625}, "sites": [["La", "4a", 0, 0.25, 0.125], ["Nb", "4b", 0, 0.25, 0.625], ["O", "16f", 0.1609, 0.0067, 0.7109]], "relaxed_in": "r²SCAN", "starting_structure": "a calculated one from the Materials Project"}, "ground_state": {"method": "r²SCAN", "program": "dft", "energy_above_hull_meV_per_atom": 0, "magnetic_order": "none"}, "notes_on_the_results": {"notes": ["A separate calculation of its harmonic spectrum, by frozen waves, found no imaginary mode at its own wavevectors."]}, "run_times": {"this_property": ["r²SCAN relaxation in a fixed cell, 5 runs (12 atoms, 245 k-points): from 7 s (1 step) to 14 s (4 steps) on 16 vCPUs (AMD EPYC), summing to 53 s.", "r²SCAN DFPT Γ-point phonons with their ground state, 3 runs (12 atoms, 75 k-points): 16 to 17 s each on 16 vCPUs (AMD EPYC), summing to 49 s.", "Together these used 27 vCPU-minutes."]}}